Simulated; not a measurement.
{"formula": "Sb2Se3", "space_group": "Pnma", "property": "infrared spectrum", "method": {"name": "r²SCAN+rVV10, from the harmonic vibrations at Γ and the Born charges, with the response to a field in r²SCAN", "program": "dft", "known_error": "In our tests of r²SCAN on 200 measured infrared and Raman lines of 41 crystals, half of the frequencies were within 1.6% and nine in ten within 7%, soft ones worst, but no intensity was compared with a measurement."}, "notes": ["By symmetry, the optical modes are 10Ag + 5B1g + 10B2g + 5B3g, seen in Raman spectra alone; 9B1u + 4B2u + 9B3u, seen in infrared spectra alone; and 5Au, seen in neither.", "The lines are at their harmonic, transverse frequencies. Stability away from Γ wasn't calculated. Only some are described one by one, mostly the strongest. Intensities are areas, averaged over directions and for a mole of the formula as it's written. A relative one has the largest as 100, and is null where symmetry forbids the line. Brackets give the direction of the field that is absorbed. Only the main shares of the kinetic energy are given. A line with no motion named may still stretch bonds.", "The values leave out spin–orbit coupling.", "The remaining notes are on the crystal's structure and ground state.", "Without spin–orbit coupling, a narrow gap in r²SCAN+rVV10 of a compound of Sb, Te, Hg or Tl can be too wide as well as too narrow."], "caution": "Some of these results are doubtful; see the notes after them.", "structure": {"cell": {"a": 12.01, "b": 3.989, "c": 11.599}, "sites": [["Sb", "4c", 0.0302, 0.25, 0.1708], ["Sb", "4c", 0.3551, 0.25, 0.9615], ["Se", "4c", 0.053, 0.25, 0.6287], ["Se", "4c", 0.2105, 0.25, 0.306], ["Se", "4c", 0.372, 0.25, 0.5541]], "relaxed_in": "r²SCAN+rVV10", "starting_structure": "a measured one from the Crystallography Open Database"}, "values": {"infrared_active_lines": 22, "strongest_line_cm-1": 82, "its_intensity_km_per_mol": 945, "total_intensity_km_per_mol": 2586, "highest_polar_longitudinal_frequency_cm-1": 231, "lines": [{"frequency_cm-1": 18, "symmetry": "Au", "relative_intensity": null, "raman_active": false, "kinetic_energy": "Sb 58%, Se 42%"}, {"frequency_cm-1": 36, "symmetry": "B1u (∥ c)", "relative_intensity": 13, "raman_active": false, "kinetic_energy": "Sb 53%, Se 47%"}, {"frequency_cm-1": 50, "symmetry": "B2u (∥ b)", "relative_intensity": 18, "raman_active": false, "kinetic_energy": "Sb 81%, Se 19%"}, {"frequency_cm-1": 63, "symmetry": "B1u (∥ c)", "relative_intensity": 54, "raman_active": false, "kinetic_energy": "Sb 58%, Se 42%"}, {"frequency_cm-1": 82, "symmetry": "B2u (∥ b)", "relative_intensity": 100, "raman_active": false, "kinetic_energy": "Se 61%, Sb 39%", "motion": "stretches Sb–Se"}, {"frequency_cm-1": 131, "symmetry": "B1u (∥ c)", "relative_intensity": 15, "raman_active": false, "kinetic_energy": "Se 89%"}, {"frequency_cm-1": 150, "symmetry": "B2u (∥ b)", "relative_intensity": 18, "raman_active": false, "kinetic_energy": "Se 73%, Sb 27%", "motion": "stretches Sb–Se"}, {"frequency_cm-1": 161, "symmetry": "B1u (∥ c)", "relative_intensity": 28, "raman_active": false, "kinetic_energy": "Se 86%", "motion": "stretches Sb–Se"}, {"frequency_cm-1": 224, "symmetry": "B3u (∥ a)", "relative_intensity": 7, "raman_active": false, "kinetic_energy": "Se 56%, Sb 44%", "motion": "stretches Sb–Se"}, {"frequency_cm-1": 230, "symmetry": "B1u (∥ c)", "relative_intensity": 0, "raman_active": false, "kinetic_energy": "Se 58%, Sb 42%", "motion": "stretches Sb–Se"}], "all_absorbing_lines_cm-1": [29, 36, 50, 52, 53, 60, 63, 82, 91, 91, 126, 131, 133, 150, 161, 163, 185, 186, 203, 209, 224, 230], "their_relative_intensities": [0, 13, 18, 0, 0, 1, 54, 100, 5, 0, 3, 15, 2, 18, 28, 1, 0, 7, 2, 0, 7, 0]}, "measured": ["The measured highest Raman-active phonon that isn't an LO mode is 213 cm⁻¹, at 300 K, by Raman spectroscopy, on a single crystal (Kong et al., arXiv:1411.4533, 2014).", "A measured frequency includes anharmonicity, which a harmonic one leaves out, and a mode that the measurement doesn't see can lie higher."], "ground_state": {"method": "r²SCAN+rVV10", "program": "dft", "energy_above_hull_meV_per_atom": 0, "magnetic_order": "none"}, "notes_on_the_results": {"notes": ["The Born charges, as means over directions and each element's atoms, are 4.69 for Sb and −3.12 for Se.", "The lowest vibration at Γ, at 18 cm⁻¹, is too near zero to tell whether the crystal would distort."]}, "run_times": {"this_property": ["r²SCAN+rVV10 finite-difference Γ-point phonons with their ground state, 2 runs (20 atoms): 10 min (40 k-points) and 41 min (162 k-points) on 16 vCPUs (AMD EPYC).", "r²SCAN DFPT permittivity and Born charges with their ground state (20 atoms, 40 k-points, 960-point k-mesh for the field's response in a reduced basis): 16 min on 16 vCPUs (AMD EPYC).", "Together these used 18 vCPU-hours."]}}